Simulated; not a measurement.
{"formula": "KV2O4(IO3)3", "space_group": "Ima2", "property": "relaxed structure and ground state", "method": {"name": "RPBE", "program": "dft", "in_general": "The crystal is relaxed with density functional theory in a plane-wave PAW code, using RPBE, a GGA functional, with spin. DFT starts from a learned potential's guess (PET-MAD or PET-OMat) where that lies near the starting structure, and from the starting structure too where the guess goes far. A few collinear magnetic orders are tried wherever a moment survives, and the relaxation keeps the starting symmetry unless such an order lowers it. All this is at 0 K, for perfectly ordered crystals, without zero-point energy, spin–orbit coupling, a Hubbard U or long-range dispersion forces."}, "structure": {"cell": {"a": 13.274, "b": 15.52, "c": 8.941}, "sites": [["K", "4b", 0.25, 0.0803, 0.0173], ["V", "8c", 0.1221, 0.0444, 0.4454], ["I", "4b", 0.25, 0.6181, 0.1612], ["I", "8c", 0.0539, 0.2443, 0.2684], ["O", "4a", 0, 0, 0.4026], ["O", "4b", 0.25, 0.4752, 0.8785], ["O", "4b", 0.25, 0.5616, 0.3373], ["O", "8c", 0.1015, 0.2043, 0.9373], ["O", "8c", 0.1083, 0.1293, 0.2861], ["O", "8c", 0.0793, 0.7336, 0.8021], ["O", "8c", 0.1396, 0.5722, 0.0612], ["O", "8c", 0.1195, 0.104, 0.5915]], "relaxed_in": "RPBE", "starting_structure": "a measured one from the Crystallography Open Database", "before_relaxation": {"space_group": "Ima2", "cell": {"a": 14.136, "b": 10.201, "c": 8.064}, "sites": [["K", "4b", 0.25, 0.1102, 0], ["V", "8c", 0.1285, 0.0163, 0.4576], ["I", "4b", 0.25, 0.7178, 0.2138], ["I", "8c", 0.0088, 0.2446, 0.2306], ["O", "4a", 0, 0, 0.5167], ["O", "4b", 0.25, 0.5158, 0.8722], ["O", "4b", 0.25, 0.6489, 0.4195], ["O", "8c", 0.0384, 0.1574, 0.9034], ["O", "8c", 0.0968, 0.111, 0.2551], ["O", "8c", 0.0973, 0.6564, 0.8021], ["O", "8c", 0.1522, 0.6196, 0.1287], ["O", "8c", 0.1542, 0.1411, 0.5747]]}}, "values": {"volume_Å3_per_atom": 24.23, "density_g_per_cm3": 2.63, "formation_energy_eV_per_atom": -1.04, "band_gap_eV": 1.87, "least_direct_gap_eV": 1.87, "magnetic_order": "none"}, "measured": ["The calculation began from the structure of COD 4105915 (Sun et al., Journal of the American Chemical Society, 2011, doi:10.1021/ja200257a)."], "notes_on_the_results": {"notes": ["Relaxed KV₂O₄(IO₃)₃: space group Ima2, 38 atoms in the primitive cell, 24.23 Å³ per atom, 2.63 g/cm³", "Neighbours: K has 6 O at 2.73 to 3.34 Å. V has 5 O (1 at 1.60 and 4 at 1.80 to 2.10 Å). I1 and I2 have 3 O at 1.80 to 1.93 Å [IO₃ trigonal pyramid]. O1 has 2 V at 1.80 Å (155° apart). O2 has 2 V at 1.83 Å (137° apart) and 1 K at 3.34 Å. O3 and O4 have 1 I at 1.80 to 1.82 Å and 1 K at 2.73 to 2.85 Å. O5 has 1 I at 1.93 Å, 1 V at 1.95 Å (I–O–V 136°) and 1 K at 3.14 Å. O6 has 1 I at 1.80 Å. O7 has 1 I at 1.86 Å and 1 V at 2.10 Å (I–O–V 131°). O8 has 1 V at 1.60 Å. The shortest V–V distance is 3.39 Å.", "DFT ends in this structure from a learned potential's guess, which lay near the starting structure.", "Formation energy: −1.040 eV per atom, from bcc K (space group Im-3m), bcc V (space group Im-3m), solid I₂ (space group Cmce) and O₂ molecules.", "Magnetism: no moments survive from a start with parallel spins.", "Band gap (RPBE): 1.87 eV, direct, at Γ."]}, "run_times": {"this_calculation": ["The learned potential PET-OMat, first guess at the structure, which DFT may not use (38 atoms): 9 s on 4 vCPUs (Intel Xeon).", "RPBE single point (38 atoms, 3×3×3 k-mesh, spin-polarised): 1.7 min on 4 vCPUs (AMD EPYC).", "RPBE single point (38 atoms, 45 k-points): 17 s on 16 vCPUs (AMD EPYC).", "RPBE relaxation, 2 runs (38 atoms): 9 s (16 k-points, 2 steps) and 89 s (3×3×3 k-mesh, 26 steps) on 16 vCPUs (AMD EPYC).", "RPBE single point with band energies (38 atoms, 16 k-points, bands at 37 k-points): 26 s on 16 vCPUs (AMD EPYC).", "RPBE single point with band energies (38 atoms, 16 k-points, bands at 4 k-points): 23 s on 4 vCPUs (AMD EPYC).", "Together these used 47 vCPU-minutes."]}}